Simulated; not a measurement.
{"step": "cyclo[C(C(C)(CH3))CHCHC(CH2)CHCH]* + O* → cyclo[C(C(C)(CH3))CHCHC(CH)CHCH]* + OH*", "face": "Ru(10-11)", "about": "Part of a network of reactions for the thermal atomic layer deposition of Ru on itself. The slab was cut from the crystal at rev-vdW-DF2's lattice (a = 2.711, c = 4.276 Å), and is 6.5 Å thick, with its lowest 50% of atoms held. In rev-vdW-DF2 its surface energy is 10% above that of the lowest face that was tried, (0001). In rev-vdW-DF2's tests of this slab with Cl, CO and an adatom, a finer k-mesh than the energies' moved an energy of adsorption by up to 0.02 eV (1.0%), a wider cell (where the site was the same) by 0.008 eV (0.4%), and more held layers by 0.09 eV (4.8%), where the percentages are of those energies' mean size.", "method": "Plane-wave PAW DFT in our DFT code. rev-vdW-DF2 made the structures and vibrations, from starts that learned potentials proposed, and r²SCAN+rVV10, optB88-vdW and RPBE are single points on those structures. optB88-vdW is close kin to rev-vdW-DF2, so their agreement shows little, and RPBE has no dispersion, so it binds large fragments too weakly. A star marks what is adsorbed. Each fragment is alone in its cell on a clean face, where a film that grows is crowded and rough. Energies are electronic, with no zero-point energy unless they say so. The slab is Ru96, with its lowest 48 atoms held, in a cell of 1.59 nm² by 22.5 Å, with a dipole correction. Its k-mesh is 2×2 shifted for structures and 2×2 shifted for energies, which are extrapolated from a Gaussian smearing of 0.2 eV. Each energy had a search for lower electronic states. rev-vdW-DF2's also tested for a magnet, and the other methods have spin only where it found one. Wavenumbers are with the slab held still, so by the reduced mass the stretch of a bond to one of its atoms is too low, by up to about half where that atom is much the lighter. Reactants and products are each at their lowest found, and apart, from runs that aren't among those timed here. Atoms count as bonded within 1.22 times the sum of their covalent radii plus 0.1 Å, and hollows of different stacking aren't told apart.", "search": "The learned potential PET-MAD began 18 scans and 40 guesses with the bonds half made, and refined the lowest, which it also tried at 24 other places. Another learned potential climbed from 32 copies of the lowest tops. DFT tried 4 of the lowest paths, and a lower one may exist. Moves between sites and conformers are taken to be faster than the step. One calculator jumped between all these structures, which is the likely cause of any warning on its trajectory's energy.", "known_errors": ["Against 15 barriers of small molecules on Ru, Rh, Ir and NiAl, derived from measurements (three are those of functionals that match molecular beams, one of them RPBE), the mean absolute error was 0.41 eV (46% of the mean size) in rev-vdW-DF2, 0.50 (55%) in r²SCAN+rVV10, 0.35 (39%) in optB88-vdW and 0.16 (18%) in RPBE. On average rev-vdW-DF2 put the 7 from the gas 0.56 eV (77%) too low, the 5 splittings on the surface 0.29 eV (31%) too low and the 3 recombinations 0.28 eV (22%) too high. In rev-vdW-DF2, 29 differences between them of over 0.2 eV (0.87 on average) were 58% off, and 86% had the right sign. So rev-vdW-DF2 missed our pass mark (0.2 eV and 25%, with differences under 50% off and 85% right in sign). RPBE met it. Trends between faces are barely tested. No measured case had a halogen, a precursor or a large ligand, or was on Mo or a silicide.", "A random 162 steps were searched again on PET-MAD alone, about three times as hard and from another seed. In rev-vdW-DF2 its top was over 0.1 eV lower (about 14% of a typical barrier) in 24, and that much higher in 11. Only 10 of the lower ones were converged saddles that lead to the products, and those were at most 0.5 eV lower.", "As a test of the program alone, VASP made r²SCAN+rVV10 single points on the same structures for 1099 steps of smaller fragments without spin. Its barriers differed from our DFT code's by a mean 0.004 eV (0.6% of their mean size), and by at most 0.03."], "outcome": "The top is a saddle that was converged on DFT's forces, with a negative curvature along its mode. DFT relaxations from its two sides gave the structures before and after it. Those could stop at 0.05 eV/Å, so either may be a shelf and no true minimum.", "top_above_the_reactants_eV": {"rev-vdW-DF2": 1.33, "r²SCAN+rVV10": 1.38, "optB88-vdW": 1.4, "RPBE": 1.39, "range": "0.07 eV, 5% of their mean size (0.07 eV without RPBE)"}, "reaction_energy_eV": {"rev-vdW-DF2": 0.51, "r²SCAN+rVV10": 0.43, "optB88-vdW": 0.57, "RPBE": 0.61, "range": "0.18 eV, 34% of their mean size (0.14 eV without RPBE)", "signs": "agree"}, "rates": {"about": "By transition-state theory, at kT/h over the highest in free energy of the top and the two sides, with no tunnelling, diffusion or count of equivalent paths. Where two fragments meet, a constant is per site, and is to be multiplied by both coverages. The adsorbate's atoms vibrate harmonically on a rigid slab, with imaginary modes and those under 50 cm⁻¹ raised to that, which understates the entropy of what is loosely bound.", "°C": [200, 300, 400], "forward": {"rev-vdW-DF2_zero_point_change_to_the_top_eV": -0.14, "rev-vdW-DF2_prefactor_over_the_top_at_300_°C_per_s": "5.0e+12", "log10_rate_constant_per_s": {"rev-vdW-DF2": [0.0, 2.2, 3.8], "r²SCAN+rVV10": [-0.6, 1.8, 3.4], "optB88-vdW": [-0.7, 1.7, 3.4], "RPBE": [-0.7, 1.7, 3.4], "range": [0.7, 0.5, 0.4], "range_without_RPBE": [0.7, 0.5, 0.4]}}, "backward": {"rev-vdW-DF2_zero_point_change_to_the_top_eV": -0.13, "rev-vdW-DF2_prefactor_over_the_top_at_300_°C_per_s": "5.8e+12", "log10_rate_constant_per_s": {"rev-vdW-DF2": [5.3, 6.7, 7.6], "r²SCAN+rVV10": [4.0, 5.5, 6.6], "optB88-vdW": [5.3, 6.6, 7.5], "RPBE": [5.7, 7.0, 7.8], "range": [1.7, 1.5, 1.2], "range_without_RPBE": [1.3, 1.2, 1.0]}}}, "in_rev-vdW-DF2": {"apart": {"cyclo[C(C(C)(CH3))CHCHC(CH2)CHCH]*": "C to 4 Ru; C to 1 Ru (×8)", "O*": "O to 3 Ru", "cyclo[C(C(C)(CH3))CHCHC(CH)CHCH]*": "C to 4 Ru; C to 1 Ru (×7); C to 2 Ru", "OH*": "O to 3 Ru"}, "along_the_path": {"before": {"eV_against_the_top_on_the_structures_mesh": -1.02, "parting_C13–H15_Å": 1.09, "forming_H15–O20_Å": 2.0, "bonded": "C to 4 Ru; C to 1 Ru (×7); O to 3 Ru"}, "top": {"eV_against_the_top_on_the_structures_mesh": 0.0, "parting_C13–H15_Å": 1.46, "forming_H15–O20_Å": 1.28, "bonded": "C to 4 Ru; C to 1 Ru (×7); C to 2 Ru; O to 2 Ru"}, "after": {"eV_against_the_top_on_the_structures_mesh": -0.71, "parting_C13–H15_Å": 2.62, "forming_H15–O20_Å": 0.98, "bonded": "C to 4 Ru; C to 1 Ru (×7); C to 2 Ru; O to 2 Ru"}}, "at_the_top": {"bonds_to_the_slab_Å": {"C1–Ru(s)": [2.08, 2.12, 2.14, 2.27], "C2–Ru(s)": [2.23], "C7–Ru(s)": [2.48], "C8–Ru(s)": [2.16], "C10–Ru(s)": [2.23], "C12–Ru(s)": [2.16], "C13–Ru(s)": [2.19, 2.26], "C16–Ru(s)": [2.17], "C18–Ru(s)": [2.25], "O20–Ru(s)": [2.04, 2.04]}, "own_bonds_Å": {"C1–C2": 1.45, "C2–C3": 1.51, "C2–C7": 1.48, "C7–C8": 1.44, "C8–C10": 1.43, "C10–C12": 1.46, "C12–C13": 1.45, "C12–C16": 1.45, "C7–C18": 1.45, "C16–C18": 1.45}, "bader_charge_e": -1.79, "bader_charges_e": {"C1": -0.57, "C2": -0.06, "C3": 0.03, "C7": -0.07, "C8": -0.1, "C10": -0.11, "C12": -0.07, "C13": -0.4, "C16": -0.11, "C18": -0.1, "O20": -0.93}, "work_function_eV": {"clean": 5.2, "with_it": 4.58}, "d_band_centre_of_the_bonded_atoms_when_clean_eV": -1.37, "largest_move_of_a_slab_atom_Å": 0.21, "wavenumbers_cm-1": "1674i 116 136 143 177 194 220 274 283 299 333 359 383 407 440 472 488 496 510 518 560 572 603 633 682 735 754 782 800 824 836 913 944 993 1000 1023 1066 1084 1165 1202 1217 1240 1250 1276 1290 1328 1351 1371 1386 1412 1420 1423 2908 2960 2975 3001 3022 3048 3061 3065", "structure_Å": "C1 0.00 0.00 0.87; C2 1.06 -0.14 1.84; C3 1.44 0.87 2.89; H4 0.94 0.63 3.85; H5 1.14 1.89 2.59; H6 2.52 0.89 3.07; C7 1.42 -1.57 2.04; C8 2.76 -2.02 2.28; H9 3.52 -1.33 2.65; C10 3.04 -3.41 2.08; H11 4.04 -3.79 2.33; C12 1.94 -4.37 2.04; C13 2.09 -5.77 1.65; H14 1.40 -6.47 2.13; H15 3.35 -6.49 1.69; C16 0.57 -3.91 2.18; H17 -0.17 -4.55 2.66; C18 0.30 -2.49 2.03; H19 -0.65 -2.11 2.42; O20 4.34 -7.29 1.53; Ru(s) 0.08 -2.02 -0.17; Ru(s) 1.81 0.15 -0.24; Ru(s) -0.23 1.87 0.00; Ru(s) -1.95 -0.27 0.05; Ru(s) 2.81 -2.34 0.14; Ru(s) 0.92 -4.56 0.15; Ru(s) 2.94 -6.13 -0.33; Ru(s) 3.79 -8.61 0.08; Ru(s) 5.55 -6.53 0.09"}}, "notes": ["Whatever has over nine atoms other than H is in a wider cell than the rest. Each energy is taken against its own cell's clean slab."], "run_times": ["a search for a fragment's poses with the learned potential PET-MAD (115 atoms): 698 s on 16 vCPUs (Intel Xeon).", "a search for a step's saddles with the learned potential PET-MAD (116 atoms): 968 s on 16 vCPUs (Intel Xeon).", "rev-vdW-DF2 search for a saddle and its ends in our DFT code, with the learned potential PET-MAD choosing the steps, 2 runs (116 atoms): 1,025 to 1,141 s each on 16 vCPUs (AMD EPYC).", "rev-vdW-DF2 relaxation of a slab in our DFT code (96 atoms): 107 s on 16 vCPUs (Intel Xeon).", "rev-vdW-DF2 single point on a slab in our DFT code, with a search for lower electronic states, 3 runs (96 to 116 atoms): 80 to 923 s each on 16 vCPUs (AMD EPYC, Intel Xeon).", "r²SCAN+rVV10 single point on a slab in our DFT code, with a search for lower electronic states, 2 runs (96 to 116 atoms): 252 to 357 s each on 16 vCPUs (AMD EPYC, Intel Xeon).", "optB88-vdW single point on a slab in our DFT code, with a search for lower electronic states, 2 runs (96 to 116 atoms): 49 to 114 s each on 16 vCPUs (AMD EPYC, Intel Xeon).", "RPBE single point on a slab in our DFT code, with a search for lower electronic states, 2 runs (96 to 116 atoms): 49 to 98 s each on 16 vCPUs (AMD EPYC, Intel Xeon).", "searches for saddles and their ends with a learned potential, and not DFT (116 atoms): 23 s on one shared H100.", "rev-vdW-DF2 force constants of an adsorbate by finite differences in our DFT code, 4 runs (116 atoms): 887 to 1,833 s each on 16 vCPUs (AMD EPYC)."]}